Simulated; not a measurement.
{"formula": "NbRh5Pt6", "space_group": "Immm", "property": "band gap", "method": {"name": "HSE06, without phonons or spin–orbit coupling", "program": "dft", "known_error": "In our tests HSE06 closed several narrow gaps, of up to 0.3 eV, and an optical one of 0.75 eV. A zero can also be false where the real crystal has a lower symmetry."}, "structure": {"cell": {"a": 3.88, "b": 7.848, "c": 11.639}, "sites": [["Nb", "2a", 0, 0, 0], ["Rh", "2d", 0.5, 0, 0.5], ["Rh", "4i", 0, 0, 0.3391], ["Rh", "4j", 0.5, 0, 0.1621], ["Pt", "4h", 0, 0.2531, 0.5], ["Pt", "8l", 0, 0.2487, 0.1677]], "relaxed_in": "r²SCAN", "starting_structure": "a calculated one from the Alexandria database"}, "values": {"band_gap_eV": 0.0, "band_gap_with_spin_orbit_eV": null}, "ground_state": {"method": "r²SCAN", "program": "dft", "energy_above_hull_meV_per_atom": 50, "band_gap_eV": 0.0, "band_gap_with_spin_orbit_eV": 0.0, "magnetic_order": "none"}, "notes_on_the_results": {"notes": ["HSE06 with spin–orbit coupling wasn't run, since so plain a metal would have no gap with it either."]}, "run_times": {"this_property": ["HSE06 single point with band energies (12 atoms, 128 k-points, bands at 11 k-points): 1.7 min on 16 vCPUs (Intel Xeon)."]}}